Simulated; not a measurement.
{"material": "amorphous Si₂₆As₂₂Ge₈Se₄₄", "family": "infrared chalcogenide glasses", "design": {"base": "Se", "second": "Si", "second_percent": 26, "third": "Ge", "third_percent": 8, "fourth": "As", "fourth_percent": 22}, "nominal_atomic_percent": {"As": 22.0, "Ge": 8.0, "Se": 44.0, "Si": 26.0}, "method": "A learned potential (a NEP) cooled 6 melts of about 100 atoms (starting temperature 1200 K) at 0.7 K/ps, under 0.3 GPa, and another, PET-MAD, annealed them. r²SCAN+rVV10 then relaxed each glass's atoms and volume at 0 K. The melts were cooled under a load, which was chosen to bring six trial glasses near their measured densities. So fast a quench leaves more disorder than a real glass has, and the composition may really crystallise or unmix. VASP then calculated the cells in r²SCAN+rVV10 at one k-point, without spin. A cell counts as relaxed if no force is over 0.15 eV/Å. A learned potential proposes how the ions follow a strain or a field, and directions in which it slides are pinned. That can leave one cell's modulus a fifth too high. The moduli are Voigt's averages, an upper bound. Neighbours are counted within 0.4 Å of the sum of their covalent radii but not across four-membered rings, and their means are over the atoms. The mean bond length averages each kind of bond's median. The formation energy is from the elements' crystals and molecules, whose runs had their own cutoff and k-meshes, with no correction. The electrons' responses are plain r²SCAN's. The spectrum is of independent electrons on a finer mesh, with the empty bands raised by HSE06's shift. Tauc's line is fitted where α is 100,000 to 400,000 per cm. The index is at 1550 nm, from that spectrum alone. The index leaves out the defects' absorption, below the Tauc gap or under 0.25 eV in r²SCAN. A nearly gapless cell's index can be a fifth from the others'.", "check_against_measurements": {"summary": "Against measurements on chalcogenide films and glasses, this method's mean error, and its root-mean-square error in a change, were: density 3% low and 4% (32 cases, and 1 with no value); Young's modulus 14% low and 20% (32 cases); index 7% high and 11% (18 cases); dielectric constant κ 4% high and 24% (8 cases, and 2 with no value); Tauc gap 22% low and 29% (27 cases). Over amorphous materials of all sorts, they were 1% high and 2% for 50 bond lengths, and 1% high and 13% for 53 coordination numbers. Between like materials the Tauc gap did no better than predicting no change. There were too few cases to judge dielectric constant κ. No formation energy or thermal conductivity was compared.", "properties": {"density": {"bar": "met", "least_change_taken_as_resolved": "10%"}, "Young's modulus": {"bar": "missed, with an error in a change of 20%, against a bar of 13% and 44% for predicting no change", "least_change_taken_as_resolved": "22%"}, "refractive index": {"bar": "missed, with an error in a change of 11%, against a bar of 3.5% and 22% for predicting no change", "least_change_taken_as_resolved": "13%"}, "mean bond length": {"bar": "missed, with an error in a change of 2.7% among films, against a bar of 2% and 22% for predicting no change", "least_change_taken_as_resolved": "4%"}, "mean coordination number": {"bar": "missed, with an error in a change of 13% (15% among films), against a bar of 10% and 69% for predicting no change", "least_change_taken_as_resolved": "17%"}}, "failed": {"Tauc gap, between like materials": "an error in a change of 29%, against a bar of 9% and 24% for predicting no change"}}, "remarks": ["Tauc's line is fitted to the cells' mean r²SCAN spectrum of independent electrons, raised by that much, where α is 100,000 to 400,000 cm⁻¹."], "density_g_per_cm3": {"mean": 3.752, "standard_error": 0.04, "cells": 6}, "youngs_modulus_gpa": {"mean": 20.925, "standard_error": 1.478, "cells": 6}, "refractive_index": {"mean": 2.571, "standard_error": 0.039, "cells": 4}, "static_dielectric_constant": {"mean": 8.003, "standard_error": 0.282, "cells": 4}, "tauc_gap_ev": {"mean": 1.794, "standard_error": 0.122, "cells": 4}, "mean_coordination": {"mean": 2.89, "standard_error": 0.004, "cells": 6}, "mean_bond_length_angstrom": {"mean": 2.364, "standard_error": 0.003, "cells": 6}, "formation_energy_ev_per_atom": {"mean": -0.208, "standard_error": 0.006, "cells": 6}, "reuss_lower_bound_on_youngs_modulus_gpa": 17.88, "neighbours": {"As": {"As": {"number": 1.227, "median_distance_angstrom": 2.492}, "Ge": {"number": 0.485, "median_distance_angstrom": 2.484}, "Se": {"number": 0.28, "median_distance_angstrom": 2.423}, "Si": {"number": 1.061, "median_distance_angstrom": 2.393}}, "Ge": {"As": {"number": 1.333, "median_distance_angstrom": 2.484}, "Ge": {"number": 0.5, "median_distance_angstrom": 2.465}, "Se": {"number": 1.542, "median_distance_angstrom": 2.42}, "Si": {"number": 0.229, "median_distance_angstrom": 2.417}}, "Se": {"As": {"number": 0.14, "median_distance_angstrom": 2.423}, "Ge": {"number": 0.28, "median_distance_angstrom": 2.42}, "Si": {"number": 1.602, "median_distance_angstrom": 2.293}}, "Si": {"As": {"number": 0.897, "median_distance_angstrom": 2.393}, "Ge": {"number": 0.071, "median_distance_angstrom": 2.417}, "Se": {"number": 2.712, "median_distance_angstrom": 2.293}, "Si": {"number": 0.321, "median_distance_angstrom": 2.365}}}, "spectrum": {"note": "Near and below the gap it includes the defect states that so fast a quench leaves.", "photon_energy_ev": [0.8, 1.3, 1.8, 2.3, 2.8, 3.3, 3.8, 4.3, 4.8], "epsilon_2": [0.005, 0.044, 0.45, 1.323, 2.89, 4.653, 6.223, 7.521, 8.464]}, "notes_on_the_results": {"remarks": ["HSE06's highest filled and lowest empty levels at Γ, which may be a defect's, lie 1.62, 1.58, 2.33, 0.92 eV apart in the cells. It puts the six levels on each side of the gap 0.48 eV further apart, on average, than r²SCAN does.", "The cells' own indices are 2.568, 2.679, 2.500, 2.535, and those cells' mean density is 3.715 g/cm³."]}, "run_times": ["melt and quench on a learned NEP in LAMMPS, and an anneal on PET-MAD-S 1.6, 6 runs (100 atoms): 1,468 to 1,532 s each on 4 vCPUs (AMD EPYC).", "r²SCAN+rVV10 relaxation in VASP, 6 runs (100 atoms): 403 to 1,152 s each on 16 vCPUs (AMD EPYC, Intel Xeon).", "r²SCAN response to a field in VASP, 4 runs (100 atoms): 1,192 to 3,865 s each on 16 vCPUs (AMD EPYC, Intel Xeon).", "r²SCAN+rVV10 force constants in VASP, 4 runs (100 atoms): 339 to 771 s each on 16 vCPUs (AMD EPYC, Intel Xeon).", "r²SCAN+rVV10 elastic constants in VASP, 6 runs (100 atoms): 586 to 2,527 s each on 16 vCPUs (AMD EPYC, Intel Xeon).", "HSE06 levels in VASP, 4 runs (100 atoms): 161 to 243 s each on 16 vCPUs (AMD EPYC).", "r²SCAN optical spectrum in VASP, 4 runs (100 atoms): 735 to 947 s each on 16 vCPUs (AMD EPYC)."]}